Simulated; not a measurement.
{"series": "N2H4* + O* → NH2NH* + OH* on Mo(110)", "what_changes": "the layer that covers the face", "about": "These values are gathered from the members' own records, and the series may have further members that aren't given here. A pair of members is compared in the methods that have both. The methods disagree on it if two put it in opposite orders, each by more than any stated margin, and it's otherwise too close to tell if one is within that margin. Signs are counted likewise. A percentage is null where the mean size is within the margin. Agreement between methods doesn't show that they're right.", "quantities": [{"quantity": "the top above the reactants, in eV", "methods_and_checks": ["Plane-wave PAW DFT. rev-vdW-DF2 made the structures and vibrations, from starts that learned potentials proposed, and r²SCAN+rVV10, optB88-vdW and RPBE are single points on those structures. optB88-vdW is close kin to rev-vdW-DF2, so their agreement shows little. RPBE has no dispersion, so it binds large fragments too weakly, to the slab and to each other. A star marks what is adsorbed. Energies are electronic, with no zero-point energy unless they say so. PET-MAD ran with D3 dispersion. A covered cell keeps its whole layer, and no barrier to getting through that is counted. Against 15 barriers of small molecules on Ru, Rh, Ir and NiAl, derived from measurements (three are those of functionals that match molecular beams, one of them RPBE), the mean absolute error was 0.41 eV (46% of the mean size) in rev-vdW-DF2, 0.50 (55%) in r²SCAN+rVV10, 0.35 (39%) in optB88-vdW and 0.16 (18%) in RPBE. On average rev-vdW-DF2 put the 7 from the gas 0.56 eV (77%) too low, the 5 splittings on the surface 0.29 eV (31%) too low and the 3 recombinations 0.28 eV (22%) too high. In rev-vdW-DF2, 29 differences between them of over 0.2 eV (0.87 on average) were 58% off, and 86% had the right sign. So rev-vdW-DF2 missed our pass mark (0.2 eV and 25%, with differences under 50% off and 85% right in sign). RPBE met it. Trends between faces are barely tested. No measured case had a halogen, a precursor or a large ligand, or was on Mo or a silicide. That check is of clean faces. Among spectators only two values were checked, water's binding among O on Ru and CO's barrier to burning among O on Rh (with 0.44 of a layer, against the measured 0.5), and the mean absolute error was 0.18 eV (20% of the mean size) in rev-vdW-DF2, 0.33 (37%) in r²SCAN+rVV10, 0.18 (21%) in optB88-vdW and 0.27 (30%) in RPBE. These are too few for a pass."], "members": [{"member": "none", "rev-vdW-DF2": 0.69, "r²SCAN+rVV10": 0.74, "optB88-vdW": 0.7, "RPBE": 0.72}, {"member": "O*, 7 in the cell, or 6.2 a nm²", "rev-vdW-DF2": 0.8, "r²SCAN+rVV10": 0.84, "optB88-vdW": 0.84, "RPBE": 0.83}, {"member": "O*, 12 in the cell, or 10.7 a nm²", "note": "Its own record lists doubts. ", "r²SCAN+rVV10": 1.33, "optB88-vdW": 1.27, "RPBE": 1.6}]}]}